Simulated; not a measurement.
{"formula": "C32H26N2O12", "space_group": "P-1", "property": "Bader charges", "method": {"name": "r²SCAN+rVV10, with Bader's analysis of the density", "program": "our DFT code", "known_error": "In our tests on over 100 crystals, our DFT code's and VASP's mean charges of an element differed by 0.01 e in the median, and by about 0.3 e at most, in perchlorates, where our DFT code's match a calculation with all the electrons."}, "notes": ["Sites are numbered by element in the order of the structure's list, and are given only where an element's atoms differ by 0.05 e or more.", "A Bader charge is not an oxidation state: in a salt it's usually smaller, and in an alloy it also counts how the atoms share the space.", "Our own script averages the atoms' charges, and gives any maximum of the density on a bond between two like atoms of a non-metal or metalloid to those atoms."], "caution": "The crystal's structure or ground state is in some doubt; see the notes after the results.", "values": {"mean_charges_e": {"C": 0.38, "H": 0.18, "O": -1.2, "N": -1.26}, "charges_of_unlike_sites_e": {"C1": 1.58, "C2": 0.02, "C3": 0.01, "C4": -0.02, "C5": -0.04, "C6": -0.03, "C7": 0.02, "C8": 0.01, "C9": 1.58, "C10": 0.46, "C11": 0.02, "C12": -0.03, "C13": -0.03, "C14": 1.64, "C15": 0.46, "C16": 0.47, "H1": 0.08, "H2": 0.08, "H3": 0.07, "H4": 0.11, "H5": 0.45, "H6": 0.06, "H7": 0.1, "H8": 0.46, "H9": 0.66, "H10": 0.08, "H11": 0.07, "H12": 0.04, "H13": 0.07, "O1": -1.2, "O2": -1.15, "O3": -1.23, "O4": -1.2, "O5": -1.26, "O6": -1.13}, "mean_basin_volumes_Å3": {"C": 8.6, "H": 5.4, "O": 16.3, "N": 15.9}}, "structure": {"cell": {"a": 6.823, "b": 9.831, "c": 10.048, "alpha": 83.33, "beta": 81.92, "gamma": 77.41}, "sites": [["C", "2i", 0.0282, 0.194, 0.2334], ["C", "2i", 0.0319, 0.0184, 0.4315], ["C", "2i", 0.0441, 0.8463, 0.6267], ["C", "2i", 0.0499, 0.3382, 0.782], ["C", "2i", 0.1044, 0.2048, 0.845], ["C", "2i", 0.1235, 0.3698, 0.6484], ["C", "2i", 0.1687, 0.9186, 0.3561], ["C", "2i", 0.1792, 0.75, 0.5508], ["C", "2i", 0.2337, 0.9569, 0.2144], ["C", "2i", 0.2328, 0.0977, 0.7744], ["C", "2i", 0.2403, 0.7858, 0.4151], ["C", "2i", 0.2505, 0.2638, 0.5771], ["C", "2i", 0.3028, 0.1291, 0.6389], ["C", "2i", 0.3305, 0.2897, 0.4338], ["C", "2i", 0.4245, 0.4356, 0.9071], ["C", "2i", 0.4834, 0.3612, 0.04], ["H", "2i", 0.0506, 0.5809, 0.1621], ["H", "2i", 0.0475, 0.1822, 0.9496], ["H", "2i", 0.0794, 0.4736, 0.5991], ["H", "2i", 0.2363, 0.6466, 0.5975], ["H", "2i", 0.2842, 0.9519, 0.9347], ["H", "2i", 0.2647, 0.4877, 0.9171], ["H", "2i", 0.3435, 0.71, 0.3553], ["H", "2i", 0.3955, 0.8982, 0.7827], ["H", "2i", 0.3757, 0.4314, 0.2937], ["H", "2i", 0.4005, 0.0476, 0.5825], ["H", "2i", 0.3877, 0.2865, 0.0783], ["H", "2i", 0.3573, 0.6925, 0.9713], ["H", "2i", 0.4528, 0.3619, 0.8304], ["O", "2i", 0.0145, 0.6918, 0.8256], ["O", "2i", 0.1644, 0.0924, 0.1637], ["O", "2i", 0.3221, 0.4236, 0.3922], ["O", "2i", 0.3443, 0.8804, 0.1375], ["O", "2i", 0.3985, 0.1958, 0.3593], ["O", "2i", 0.4547, 0.4613, 0.1378], ["N", "2i", 0.2805, 0.963, 0.8334]], "relaxed_in": "r²SCAN+rVV10", "starting_structure": "a measured one from the Crystallography Open Database"}, "ground_state": {"method": "r²SCAN+rVV10", "program": "our DFT code", "energy_above_hull_meV_per_atom": 208, "magnetic_order": "none"}, "notes_on_the_results": {"notes": ["The remaining notes are on the crystal's structure and ground state.", "Its volume ends 5% smaller than in the measured structure from which it began. The calculation leaves out thermal and zero-point expansion.", "In our tests on crystals of molecules, so narrow a gap in r²SCAN+rVV10 was typically 25 to 40% narrower than HSE06's, which may itself be too narrow."]}, "run_times": {"this_property": ["Our DFT code, r²SCAN+rVV10 single point with Bader charges (72 atoms, 72 k-points): 31 s on 16 vCPUs (AMD EPYC)."]}}